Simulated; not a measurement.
{"formula": "K2Se", "space_group": "Fm-3m", "property": "relaxed structure and ground state", "method": {"name": "r²SCAN+D3", "program": "dft", "in_general": "The crystal is relaxed with density functional theory in a plane-wave PAW code, using r²SCAN+D3, with spin. That is r²SCAN, a meta-GGA functional, with the D3(BJ) correction for dispersion forces. DFT starts from a learned potential's guess (PET-MAD or PET-OMat) where that lies near the starting structure, and from the starting structure too where the guess goes far. A few collinear magnetic orders are tried wherever a moment survives, and the relaxation keeps the starting symmetry unless such an order lowers it. All this is at 0 K, for perfectly ordered crystals, without zero-point energy, spin–orbit coupling or a Hubbard U. D3 adds an attraction between pairs of atoms, whose strength goes by their elements and their numbers of neighbours. It is used with Becke–Johnson damping and without its three-body term. D4 has one, but its pair terms differ too, since they depend on charges and have other fitted numbers. In the binding between layers, chains or molecules, that difference outweighed the triples in about half of 38 crystals that we compared. For some elements the pairs' strength can change abruptly with the number of neighbours, which put steps of up to 75 meV per atom in the energies of their measured crystals as we scaled the cells. Such steps turned up with Cr, Mn, Fe, Co, Ni, Ge, Mo, Tc, Ru, Pd, In, Sn, W, Re, Tl and Pb, though seldom with some of them."}, "structure": {"cell": {"a": 7.615}, "sites": [["K", "8c", 0.25, 0.25, 0.25], ["Se", "4a", 0, 0, 0]], "relaxed_in": "r²SCAN+D3", "starting_structure": "a measured one from the Crystallography Open Database", "before_relaxation": {"space_group": "Fm-3m", "cell": {"a": 7.676}, "sites": [["K", "8c", 0.25, 0.25, 0.25], ["Se", "4a", 0, 0, 0]]}}, "values": {"volume_Å3_per_atom": 36.8, "density_g_per_cm3": 2.36, "formation_energy_eV_per_atom": -1.321, "band_gap_eV": 2.6, "least_direct_gap_eV": 2.76, "magnetic_order": "none"}, "measured": ["Measured at an unlisted temperature: a = 7.676 Å (Zintl et al., Zeitschrift für Elektrochemie und angewandte physikalische Chemie 40, 588, 1934; COD 1011376). Cells that old were often given in kX units, and so may be 0.2% too short. The relaxed volume is 2.4% smaller."], "notes_on_the_results": {"notes": ["Relaxed K₂Se: space group Fm-3m, 3 atoms in the primitive cell, 36.80 Å³ per atom, 2.36 g/cm³", "Neighbours: K has 4 Se at 3.30 Å [KSe₄ tetrahedron]. Se has 8 K at 3.30 Å [SeK₈ cube]. The shortest K–K distance is 3.81 Å.", "Formation energy: −1.321 eV per atom, from bcc K (space group Im-3m) and trigonal Se (space group P3_121).", "Magnetism: no moments survive from a start with parallel spins.", "Band gap (r²SCAN+D3): 2.60 eV, indirect, from X to Γ. The least direct gap is 2.76 eV, at Γ."]}, "run_times": {"this_calculation": ["r²SCAN+D3 single point (3 atoms, 5×5×5 k-mesh, spin-polarised): 5 s on 4 vCPUs (Intel Xeon).", "r²SCAN+D3 relaxation, 2 runs (3 atoms): 3 s (7×7×7 k-mesh, 2 steps) and 7 s (5×5×5 k-mesh, 5 steps) on 4 vCPUs (Intel Xeon).", "r²SCAN+D3 single point with band energies, 2 runs (3 atoms, 5×5×5 k-mesh): 2 s (bands at 12 k-points) and 3 s (bands at 30 k-points) on 4 vCPUs (Intel Xeon).", "s-dftd3, D3 dispersion energies at several volumes (3 atoms): 2 s on 4 vCPUs (AMD EPYC).", "Together these used 88 vCPU-seconds."]}}